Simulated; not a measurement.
{"formula": "Ag2Zn2TeO6", "space_group": "C2/m", "property": "Seebeck coefficient against doping and temperature", "of": {"carriers": "holes"}, "method": {"name": "Boltzmann equation at a constant relaxation time, on r²SCAN's bands with spin–orbit coupling", "program": "The DFT code and BoltzTraP2 26.3.1", "known_error": "In our only tests with gaps over 1 eV in r²SCAN, on three oxides and TiCoSb, whose gaps reach 2.2 eV, it fell short of all 14 measured coefficients, typically by a third."}, "notes": ["BoltzTraP2 interpolated the bands from 244 k-points that symmetry leaves distinct, and misses further points near the edges by about 1 meV.", "Each mass is that of one parabolic band with as many holes and the same conductivity or Seebeck coefficient. Those are of the holes alone, and count the undoped crystal's own among them.", "The values without an axis are for grains of all orientations side by side. In so low a symmetry the axes are the conductivity's principal ones, which are found anew at each doping and temperature.", "While one sign of carrier conducts, the coefficient depends on how the relaxation time changes with energy, and not on its length. The second set of values has scattering in proportion to the density of states, which in doped crystals missed measurements by more, nearly always falling short, and sometimes had the wrong sign.", "The highest power factor is sought among the dopings of 10¹⁷ to 10²¹ per cm³ that give the coefficient the carriers' own sign, and leave the Fermi level within 0.5 eV of the gap.", "Doping only moves the Fermi level in the static crystal's bands, which is crude at 10²¹ per cm³. Phonon drag and polarons are left out, and whether the crystal can be so doped or so heated isn't calculated.", "The remaining notes are on the crystal's structure and ground state.", "r²SCAN puts Cu's and Ag's filled d levels too high, so such a compound's gap is typically 0.8 to 1.5 eV too narrow, and can close."], "caution": "Some of these results are doubtful; see the notes after them.", "structure": {"cell": {"a": 5.334, "b": 9.18, "c": 6.292, "beta": 96.48}, "sites": [["Ag", "4g", 0, 0.1637, 0], ["Zn", "4h", 0, 0.3376, 0.5], ["Te", "2c", 0, 0, 0.5], ["O", "4i", 0.3253, 0, 0.661], ["O", "8j", 0.1267, 0.1571, 0.3302]], "relaxed_in": "r²SCAN", "starting_structure": "a calculated one from the Alexandria database"}, "values": {"net_doping_per_cm3": [1e+18, 1e+19, 1e+20, 1e+21], "seebeck_coefficient_microvolt_per_K": {"300 K": [628, 430, 236, 72], "600 K": [704, 506, 308, 122], "900 K": [622, 544, 348, 155]}, "seebeck_coefficient_with_scattering_by_density_of_states_microvolt_per_K": {"300 K": [590, 392, 202, 55], "600 K": [672, 474, 278, 101], "900 K": [-96, 500, 320, 131]}, "seebeck_coefficient_by_axis_microvolt_per_K": {"best conducting": {"300 K": [620, 421, 225, 75], "600 K": [687, 489, 292, 126], "900 K": [645, 548, 351, 158]}, "second": {"300 K": [632, 434, 239, 59], "600 K": [708, 510, 313, 110], "900 K": [635, 529, 332, 145]}, "third": {"300 K": [648, 450, 258, 90], "600 K": [732, 534, 336, 137], "900 K": [559, 565, 368, 165]}}, "conductivity_over_relaxation_time_1e18_per_ohm_m_s": {"300 K": [0.015, 0.15, 1.5, 14], "600 K": [0.014, 0.14, 1.4, 13], "900 K": [0.014, 0.13, 1.3, 12]}, "conductivity_over_relaxation_time_by_axis_1e18_per_ohm_m_s": {"best conducting": {"300 K": [0.022, 0.22, 2.1, 16], "600 K": [0.018, 0.18, 1.8, 16], "900 K": [0.017, 0.16, 1.6, 15]}, "second": {"300 K": [0.017, 0.17, 1.7, 16], "600 K": [0.017, 0.17, 1.6, 15], "900 K": [0.016, 0.15, 1.5, 13]}, "third": {"300 K": [0.007, 0.071, 0.71, 8.6], "600 K": [0.008, 0.08, 0.81, 8.6], "900 K": [0.0097, 0.084, 0.84, 8.3]}}, "undoped_seebeck_coefficient_microvolt_per_K": {"600 K": -581, "900 K": -408}, "undoped_seebeck_coefficient_with_scattering_by_density_of_states_microvolt_per_K": {"600 K": -929, "900 K": -633}, "undoped_seebeck_coefficient_by_axis_microvolt_per_K": {"best conducting": {"600 K": -693, "900 K": -510}, "second": {"600 K": -519, "900 K": -356}, "third": {"600 K": -518, "900 K": -346}}, "undoped_conductivity_over_relaxation_time_1e18_per_ohm_m_s": {"600 K": 0.00016, "900 K": 0.0097}, "undoped_conductivity_over_relaxation_time_by_axis_1e18_per_ohm_m_s": {"best conducting": {"600 K": 0.00017, "900 K": 0.01}, "second": {"600 K": 0.00016, "900 K": 0.01}, "third": {"600 K": 0.00014, "900 K": 0.0088}}, "undoped_carriers_of_each_sign_per_cm3": {"600 K": 2100000000000000.0, "900 K": 1.4e+17}, "fermi_level_below_the_valence_band_top_eV": {"300 K": [-0.13, -0.07, 0.0, 0.12], "600 K": [-0.31, -0.19, -0.06, 0.1], "900 K": [-0.5, -0.32, -0.14, 0.08]}, "conductivity_mass_in_electron_masses": {"300 K": [1.8, 1.8, 1.9, 2.0], "600 K": [2.0, 2.0, 2.0, 2.2], "900 K": [2.2, 2.2, 2.2, 2.3]}, "seebeck_mass_in_electron_masses": {"300 K": [2.8, 2.8, 2.8, 2.5], "600 K": [2.6, 2.6, 2.5, 2.3], "900 K": [2.3, 2.3, 2.3, 2.1]}, "highest_power_factor_over_relaxation_time_1e10_W_per_m_K2_s": {"300 K": 9.9, "600 K": 21, "900 K": 29}, "doping_at_that_power_factor_per_cm3": {"300 K": 3e+20, "600 K": 6e+20, "900 K": 8e+20}, "seebeck_coefficient_at_that_power_factor_microvolt_per_K": {"300 K": 157, "600 K": 163, "900 K": 173}, "gap_of_these_bands_eV": 1.1}, "ground_state": {"method": "r²SCAN", "program": "dft", "energy_above_hull_meV_per_atom": 30, "magnetic_order": "none"}, "notes_on_the_results": {"notes": ["The undoped crystal's own electrons and holes change the coefficient by 10 μV/K or more up to 10¹⁸ per cm³ at 900 K, and the second set's often at heavier doping and lower temperature too. Those values hang on the gap, and on giving electrons and holes the same relaxation time. r²SCAN usually makes a gap too narrow. HSE06 gives these bands a gap of 2.12 eV.", "The bands have a gap of 1.10 eV, against a gap of 1.11 eV without spin–orbit coupling.", "Within 0.3 eV of their top, the valence bands have maxima at a point near k = (0.17, 0, −0.35) (2 valleys). Here k is in the reciprocal axes of the conventional cell. Valleys with a barrier of under 15 meV between them count as one.", "The undoped values hang on the gap, and the coefficient above all on the assumption that electrons and holes have the same relaxation time. At 600 K they hold only for a perfect crystal, since a real one's defects can outnumber so few carriers. At 600 K the coefficient can be tens of μV/K off, since the sums count no state over 18 kT from the Fermi level. At 300 K the gap is too wide for the sums to give them."]}, "run_times": {"this_property": ["r²SCAN+SOC single point with band energies, 3 runs (11 atoms, 60 k-points): from 13 s (bands at 48 k-points) to 24 s (bands at 159 k-points) on 16 vCPUs (AMD EPYC), summing to 54 s.", "BoltzTraP2, band interpolation and Boltzmann transport (11 atoms, 5 bands, 244 irreducible k-points): 5 s on 4 vCPUs (AMD EPYC).", "BoltzTraP2, band interpolation and search for valleys (11 atoms, 5 bands, 244 irreducible k-points): 3 s on 4 vCPUs (AMD EPYC).", "Together these used 15 vCPU-minutes."]}}